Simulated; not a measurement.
{"formula": "RbBa(CO3)F", "space_group": "P-6m2", "property": "Bader charges", "method": {"name": "r²SCAN, with Bader's analysis of the density", "program": "our DFT code", "known_error": "In our tests on over 100 crystals, our DFT code's and VASP's mean charges of an element differed by 0.01 e in the median, and by about 0.3 e at most, in perchlorates, where our DFT code's match a calculation with all the electrons."}, "notes": ["A Bader charge is not an oxidation state: in a salt it's usually smaller, and in an alloy it also counts how the atoms share the space.", "Our own script averages the atoms' charges, and gives any maximum of the density on a bond between two like atoms of a non-metal or metalloid to those atoms.", "The remaining notes are on the crystal's structure and ground state.", "The gap in r²SCAN is typically 20 to 30% too narrow, by our tests."], "values": {"mean_charges_e": {"Rb": 0.91, "Ba": 1.66, "C": 2.31, "O": -1.34, "F": -0.86}, "mean_basin_volumes_Å3": {"Rb": 28.0, "Ba": 23.8, "C": 3.6, "O": 17.3, "F": 19.7}}, "structure": {"cell": {"a": 5.526, "c": 5.052}, "sites": [["Rb", "1a", 0, 0, 0], ["Ba", "1d", "1/3", "2/3", 0.5], ["C", "1f", "2/3", "1/3", 0.5], ["O", "3k", 0.8017, 0.1983, 0.5], ["F", "1c", "1/3", "2/3", 0]], "relaxed_in": "r²SCAN", "starting_structure": "a calculated one from the Alexandria database"}, "ground_state": {"method": "r²SCAN", "program": "our DFT code", "energy_above_hull_meV_per_atom": 22, "magnetic_order": "none"}, "notes_on_the_results": {"notes": ["The basins leave out 5% of the cell, where the density is under 0.001 electrons per bohr³."]}, "run_times": {"this_property": ["Our DFT code, r²SCAN single point with Bader charges (7 atoms, 392 k-points): 13 s on 4 vCPUs (Intel Xeon)."]}}